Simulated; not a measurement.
{"defect": "a dangling bond on Ge, backed by three Ge", "passivant": "F", "place": "2.3 Å into the Ge from interface 1, Ge(001) under GeO₂", "stack": "GeO₂ on Ge(001) (model 2)", "series": ["one dangling bond's passivants (at H98, a dangling bond on Ge, backed by three Ge) in a stack of GeO₂ on Ge(001) (model 2), by the passivant", "F on the dangling bonds in a stack of GeO₂ on Ge(001) (model 2)"], "model": "The clean cell has 192 atoms and is 11.4 × 11.4 Å in the plane. It repeats 18 Å of Ge and 10 Å of amorphous GeO₂, with no vacuum. In the plane the Ge has r²SCAN's lattice constant (a = 5.677 Å). The film is one small, fully bonded network of about 3.7 g/cm³, which stands in for the glass. The channel's atoms with one, two and three bonds to O number 3, 6 and 1 at interface 1, and 3, 3 and 4 at interface 2. The cell is one of 48 networks that were annealed by switching bonds under a model of springs, with four H atoms on chosen sorts of site. The learned potential PET-MAD relaxed the lowest, and r²SCAN chose among eight for a low energy, a clean gap, a small field in the channel and a usual density. The cell was aged until 47 anneals and pushes with PET-MAD proposed nothing that r²SCAN put 0.01 eV lower. r²SCAN then relaxed its atoms and its period. A real interface has many local structures, and this is only one.", "method": "Plane-wave PAW DFT in our DFT code, with waves that fade out about a cutoff of 510 eV and end at 561, the one k-point (¼, ¼, ¼) and 0.01 eV of Gaussian smearing. The meta-GGA r²SCAN and the screened hybrid HSE06 each relaxed all the atoms, at a fixed lattice. The learned potential PET-MAD, which knows no charge, relaxed 10 starts of the bare defect and 40 with the passivant, and proposed their forms. Rough neutral single points, and then the relaxed states' orbitals, suggested which charges could be stable with the Fermi level between about -1.6 and 2.0 eV on HSE06's scale below. No charge past ±4 was tried, nor past ±2 in a cell that differs from the clean one only by an O atom or an added H. r²SCAN relaxed the likeliest forms, and any that were built by rule, with the charge +1, 0 or −1 when bare and 0, −1 or −2 with the passivant. In each charge that the passivated one held, it also relaxed any new form among the lowest two that another learned potential found from those forms and 32 or more distortions. For the passivated defect that search had two rounds, whose starts and forms are counted together, repeats included. The second had more and other distortions, and handed up to twice as many forms to r²SCAN. HSE06 relaxed the lowest of them, and further starts. Each charge's lowest state was then solved again with a free spin and a search for lower electronic states. A charge counts only if it stays at the defect, and its periodic images are removed by this study's own solution of Komsa and Pasquarello's model for layered dielectrics. The single points are only of the charges that HSE06 holds. So small a cell can't show a shallow level. A layer's band edges are calculated apart, in the same functional on a k-mesh, and lined up by the potential at its inner atoms. They are the bulk material's, and lack a thin layer's confinement, though a monolayer's are those of the lone sheet. A crystal's have r²SCAN's shift from spin–orbit coupling, which nothing else has, and a glass's lie in the tails of its bands. No energy has vibrations or temperature.", "known_errors": "Against 10 measured activation energies of H₂'s reaction with dangling bonds and of the H's loss, with zero-point terms, HSE06 was 0.35 eV off on average (16% of their size). That missed our marks, but beat predicting no change between like cases. The others' mean misses were: HISS 0.36 eV (17%), r²SCAN 0.39 eV (18%). At the Si and Ge of a channel, its barriers counted from H₂ in the gas were on average 0.33 eV too low (21%), and its energies to free an H atom 0.48 eV too high (18%). Some of the measured barriers count from H₂ dissolved in the oxide, which could move that first error by 0.1 eV (6%) either way. Those are all in Si, SiGe, SiC or SiO₂, and no other material's, passivant's or step's energy was checked. r²SCAN's anharmonic X–H stretches were on average 2.6% from 12 measured ones, some of them on free surfaces. That failed our check, as it did no better between like cases than predicting no change. Against 10 measured levels of dangling bonds at Si and SiC under SiO₂, HSE06 was 0.58 eV off on average (28% of the gap). That failed our check, as it did no better between like cases than predicting no change. On Si its +1/0 levels were on average 0.31 eV too low (28%), and its 0/−1 levels 0.13 eV too high (12%). On SiC those of a C adatom over a second-layer C, which may not be the measured centre, were 2.01 eV too high (62%). Against 46 measured levels of main-group defects in bulk crystals, placed in the middle of such stacks' channels, HSE06 gave a value for 43, and was 0.13 eV off on average (7% of the gap). That missed our marks, but beat predicting no change between like cases. Against 24 measured levels of transition metals placed likewise, HSE06 was 0.18 eV off on average (13% of the gap). That passed our check. Against 9 measured levels in insulators, which are less surely assigned, HSE06 gave a value for 7, and was 0.54 eV off on average (8% of the insulator's calculated gap), mostly too low. That missed our marks, but beat predicting no change between like cases. Against 36 measured valence offsets at insulators, HSE06 was 0.73 eV off on average (36% of their size), mostly too low. That missed our marks, but beat predicting no change between like cases. HSE06's isotropic hyperfine couplings were a median of 22% from 9 measured ones. That missed our marks, but beat predicting no change between like cases. This stack's HSE06 barrier for holes from Ge into amorphous GeO₂, as a mean over its interfaces, is 0.71 eV (18%) under the median of 3 laboratories' measurements, which span 0.9 eV. A 4×4 k-mesh moved r²SCAN's formation energies of seven defects by up to 0.03 eV (about 1%) in a stack on Si that is 12 Å wide, and a Si vacancy's by 0.18 eV (about 5%) in one of 11 Å. The search for forms had one round unless the method says two, and it can miss a lower one, above all in a glass. After one round, a harder search put some charge over 0.1 eV lower in r²SCAN in 18 of 70 random defects, by 0.55 eV on average (19% of those formation energies) and up to 1.3. After two, a third round did so in 8 of 50 others, by 0.47 eV on average (23% of those formation energies) and up to 1.0. A state with fewer than two unpaired electrons had our DFT code's light search for lower electronic states, and its standard one lowered none of 180 such states. In 139 defects, VASP's r²SCAN levels on the same structures differed by 0.02 eV on average (0.8% of the first layer's HSE06 gap). In 73 cases drawn at random, a wider search from another seed found a passivated form over 0.1 eV lower in r²SCAN for 21, by up to 3.44 eV (74% of its binding energy). In 69 cases, VASP's r²SCAN binding energy on the same structures differed by 0.03 eV on average (0.5%).", "notes": ["The stack was built round an H atom at this site, so a larger passivant may have less room than one that was there as the insulator grew.", "In each charge the search preferred forms in which the passivant stays as a cap on that atom. One with other bonds can be lower.", "The lone interstitial: In HSE06's charge +1 it brings the new bonds Ge51–F193 and Ge60–F193. In HSE06's charge −1 it makes no bond.", "Bare: At a level outside the gap of Ge, one of the two charges would in time give its carrier to those bands. It stays at the defect here, since this thin cell's gap is wider or its own atoms hold it.", "With the passivant: Other charges were tried only in r²SCAN, which gave none that HSE06 took up. This cell can't show a shallow level."], "conventions": "Edges, levels and orbitals count from each functional's own valence edge of Ge, where that layer comes nearest to the bare defect, though a lone interstitial inside that layer counts from the edge at its own place. A built-in field makes that edge vary with depth, which moves any energy that changes the charge. A binding energy is what it takes to remove the passivant, and a reaction energy is negative where passivation gives energy off. An energy at an edge or at mid-gap has the Fermi level there in Ge, and each defect in its lowest held charge. Atoms keep their numbers in the clean stack, added ones follow those, and z runs across the layers. Each near atom is at its periodic image nearest the defect, so a bond may cross the cell's edge. An IAO charge is an atom's charge in our DFT code's intrinsic atomic orbitals.", "band_edges_eV": {"HSE06": {"Ge": {"valence": 0.0, "conduction": 0.67}, "amorphous GeO₂": {"valence": -3.24, "conduction": 1.95}}, "HISS": {"Ge": {"valence": 0.0, "conduction": 0.93}, "amorphous GeO₂": {"valence": -3.72, "conduction": 2.56}}, "TASK": {"Ge": {"valence": 0.0, "conduction": 0.73}, "amorphous GeO₂": {"valence": -2.81, "conduction": 2.42}}, "r²SCAN": {"Ge": {"valence": 0.0, "conduction": 0.26}, "amorphous GeO₂": {"valence": -2.55, "conduction": 1.39}}, "G₀W₀ from HSE06, in the bulk crystal, on HSE06's scale, with no like correction to the defect's levels": {"known_error": "G₀W₀'s edges aren't shown to be better than the hybrids'.", "Ge": {"valence": -0.51, "conduction": 0.27}}}, "binding_energy_eV": {"against a free F atom": {"with both in charge 0": {"HSE06": 4.66, "HISS": 4.75, "r²SCAN": 4.81}, "at the valence edge": {"HSE06": 4.64, "HISS": 4.75, "r²SCAN": 4.6}, "at mid-gap": {"HSE06": 4.31, "HISS": 4.55, "r²SCAN": 4.47}, "at the conduction edge": {"HSE06": 3.97, "HISS": 4.08, "r²SCAN": 4.34}}, "against interstitial F, as found at one place 8.8 Å into the Ge": {"at the valence edge, where HSE06 gives that the charge +1": {"HSE06": 2.21, "r²SCAN": 1.9}, "at mid-gap, where HSE06 gives that the charge −1": {"HSE06": 1.77, "r²SCAN": 1.63}, "at the conduction edge, where HSE06 gives that the charge −1": {"HSE06": 1.1, "r²SCAN": 1.37}}}, "reaction_energy_at_mid-gap_eV": {"exchanging atoms with F₂ molecules": {"HSE06": -3.53, "HISS": -3.9, "r²SCAN": -3.62}, "from HF, giving off 1/2 H₂": {"HSE06": -0.63, "HISS": -0.86, "r²SCAN": -0.8}}, "effect on the gap of Ge": {"bare, it has the charge −1 across the gap, as a fixed charge or an ionised acceptor; with the passivant, it is neutral across the gap": ["HSE06", "r²SCAN"], "bare, it has a deep level in the gap; with the passivant, it is neutral across the gap": ["HISS"]}, "lowest_held_charges_as_the_Fermi_level_rises_through_that_gap": {"bare": {"HSE06": ["−1"], "HISS": ["0", "−1"], "TASK": ["−1"], "r²SCAN": ["−1"]}, "passivated": {"HSE06": ["0"], "HISS": ["0"], "r²SCAN": ["0"]}}, "charge_transition_levels_eV": {"bare": {"+1/0": {"HSE06": -0.24, "HISS": -0.14, "TASK": -0.53, "r²SCAN": -0.43}, "0/−1": {"HSE06": -0.02, "HISS": 0.26, "TASK": -0.16, "r²SCAN": -0.21}}, "passivated": "No deep level was found."}, "agreement_of_the_functionals": {"spread_of_the_binding_energy_at_mid-gap": "0.24 eV, or 6% of HSE06's binding energy", "all_give_the_reaction_with_the_elements_one_sign": true, "all_give_one_effect_on_the_gap": false}, "bare_at_mid-gap_in_HSE06": [{"charge": "−1", "net_spin_moment_mu_B": 0, "atoms": [{"atom": "Ge90", "bonds_angstrom": {"Ge97": 2.459, "Ge81": 2.487, "Ge82": 2.506}, "bond_angles_degrees": [87.1, 91.8, 102.3], "iao_charge": -0.16, "iao_charge_in_the_clean_stack": 0.01}], "largest_move_of_a_host_atom_angstrom": {"within 5 Å": 0.56, "beyond": 0.13}, "included_correction_for_periodic_images_eV": 0.05}], "passivated_in_HSE06": [{"charge": "0", "net_spin_moment_mu_B": 0, "atoms": [{"atom": "F193", "bonds_angstrom": {"Ge90": 1.77}, "iao_charge": -0.53}, {"atom": "Ge90", "bonds_angstrom": {"F193": 1.77, "Ge97": 2.413, "Ge81": 2.417, "Ge82": 2.43}, "bond_angles_degrees": [102.3, 103.6, 105.1, 109.6, 114.5, 121.9], "iao_charge": 0.5, "iao_charge_in_the_clean_stack": 0.01}], "new_bonds_angstrom": {"Ge90–F193": 1.77}, "largest_move_of_a_host_atom_angstrom": {"within 5 Å": 0.16, "beyond": 0.05}, "included_correction_for_periodic_images_eV": 0.0, "near_atoms_angstrom": {"Ge90": [-0.52, -0.56, -0.45], "F193": [0.52, 0.56, 0.45], "Ge81": [-1.96, 0.95, -1.67], "Ge82": [1.0, -2.08, -1.57], "Ge97": [-2.05, -1.81, 0.94], "O153": [0.13, -1.58, 3.19], "O172": [2.73, -0.87, 2.18], "O157": [-3.2, -0.66, 1.65], "O156": [2.05, 2.65, 1.62], "Ge95": [2.59, 2.68, -0.07], "Ge77": [2.36, -0.54, -2.94], "Ge76": [-0.48, 2.33, -3.03], "Ge106": [-0.64, -3.04, 2.49], "Ge85": [3.74, 0.89, -1.45], "Ge84": [0.88, 3.74, -1.51], "Ge110": [1.77, -1.18, 3.6], "Ge73": [-3.38, -0.57, -3.01], "Ge74": [-0.46, -3.42, -3.04], "Ge92": [-3.28, -3.43, -0.38]}}], "higher_forms_with_the_passivant": {"charge 0": {"r²SCAN": [{"eV_higher": 0.79, "net_spin_moment_mu_B": 0, "new_bonds_angstrom": {"Ge84–O156": 1.78, "Ge90–F193": 1.76, "Ge95–Ge122": 2.63}, "broken_bonds_angstrom": {"Ge84–Ge95": 3.2, "Ge122–O156": 3.56}}]}}, "charges_tried_and_not_held_with_the_passivant": {"r²SCAN": {"−1": "an electron lay in the stack's own empty states, wholly or in part", "−2": "an electron lay in the stack's own empty states, wholly or in part"}}, "run_times": ["r²SCAN relaxation in our DFT code, 23 runs (191 to 193 atoms): 68 to 724 s each on 16 vCPUs (AMD EPYC, AMD EPYC 9755, Intel Xeon, Intel Xeon 6975P-C, Intel Xeon Platinum 8488C).", "search of the defect's forms with the learned potential PET-MAD, 5 runs (191 to 193 atoms): 122 to 281 s each on 16 vCPUs (AMD EPYC, Intel Xeon).", "r²SCAN single point with a search for lower states in our DFT code, 7 runs (191 to 193 atoms): 143 to 354 s each on 16 vCPUs (AMD EPYC, Intel Xeon).", "r²SCAN rough single points on the proposed forms in our DFT code, 8 runs (191 to 193 atoms): 48 to 245 s each on 16 vCPUs (AMD EPYC, Intel Xeon 6975P-C, Intel Xeon Platinum 8488C).", "HSE06 relaxation in our DFT code (192 atoms): 273 s on 32 vCPUs (AMD EPYC).", "HSE06 single point with a search for lower states in our DFT code, 4 runs (191 to 192 atoms): 41 to 47 s each on one H200.", "HSE06 relaxation in our DFT code, 4 runs (191 atoms): 18 to 33 s each on one H200.", "HISS single point with a search for lower states in our DFT code, 3 runs (191 to 192 atoms): 56 to 66 s each on one H200.", "HISS single point with a search for lower states in our DFT code, 2 runs (191 to 192 atoms): 57 to 60 s each on one H100.", "TASK single point with a search for lower states in our DFT code, 4 runs (191 to 192 atoms): 150 to 398 s each on 16 vCPUs (AMD EPYC).", "r²SCAN relaxation in our DFT code, 5 runs (192 atoms): 12 to 20 s each on one H100.", "relaxations with a learned potential, and not DFT, 8 runs (192 to 193 atoms): 3 to 10 s each on one shared H100.", "r²SCAN single point with a search for lower states in our DFT code (192 atoms): 13 s on one H100.", "HSE06 relaxation in our DFT code, 4 runs (192 to 193 atoms): 16 to 32 s each on one H100.", "HSE06 single point with a search for lower states in our DFT code (192 atoms): 43 s on one H100.", "HSE06 single point with a search for lower states in our DFT code, 3 runs (193 atoms): 755 to 1,525 s each on 32 vCPUs (AMD EPYC, AMD EPYC 9755, Intel Xeon)."]}